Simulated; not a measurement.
{"formula": "BaMn2V2O8", "space_group": "I4_1/acd", "property": "band gap and magnetic moments under pressure", "method": {"name": "r²SCAN+U (U = 1.7 eV on Mn and 1 eV on V), from cells of slightly less and more volume with the shape and atoms relaxed, at 0 K", "program": "dft", "known_error": "In our tests of r²SCAN on nine mostly stiff crystals without moments, the gap's dE/d ln V was on average 1.0 eV from the measured one and its dE/dP 7 meV per GPa, though a soft crystal's error per GPa can be many times that, and those tests say nothing of a magnet's slopes."}, "notes": ["The remaining notes are on the crystal's structure and ground state.", "In our tests on oxides of divalent Mn or Ni, the gap in r²SCAN with a U was mostly too narrow, by up to 1.8 eV.", "r²SCAN+U can choose the wrong magnetic order, or give one to a crystal that really has none."], "values": {"gap_slope_with_pressure_meV_per_GPa": -48.8, "gap_slope_with_log_volume_eV": 4.15, "least_direct_gap_slope_with_log_volume_eV": 4.22, "log_moment_slope_with_log_volume": 0.12, "hydrostatic_bulk_modulus_GPa": 85.0}, "structure": {"origin_choice": 2, "cell": {"a": 12.613, "c": 8.651}, "sites": [["Ba", "8a", 0, 0.25, 0.375], ["Mn", "16f", 0.1688, 0.4188, 0.125], ["V", "16e", 0.0788, 0, 0.25], ["O", "32g", 0.0015, 0.0879, 0.657], ["O", "32g", 0.1554, 0.0722, 0.3796]], "relaxed_in": "r²SCAN+U (U = 1.7 eV on Mn and 1 eV on V)", "starting_structure": "a measured one from the Crystallography Open Database"}, "ground_state": {"method": "r²SCAN+U", "program": "dft", "energy_above_hull_meV_per_atom": 0, "band_gap_eV": 2.49, "magnetic_order": "antiferromagnetic"}, "notes_on_the_results": {"notes": ["With 2% less and more volume (steps of 0.02 in ln V), and the shape and atoms relaxed, in the same magnetic order, the pressure changes by +1.77 and −1.63 GPa, which is a bulk modulus of 85.0 GPa. Each 1% of volume changes a by 0.29% and c by 0.41%.", "The r²SCAN+U gap changes by −85 meV when squeezed and by +81 meV when stretched, so dE/d ln V is 4.15 eV and dE/dP is −48.8 meV per GPa.", "The least direct gap changes by −84 meV when squeezed and by +85 meV when stretched, so its dE/d ln V is 4.22 eV and its dE/dP is −49.7 meV per GPa.", "The integral of the spin density's size, which is 0.74 μB per atom, changes by −0.25% when squeezed and by +0.24% when stretched, so d ln m/d ln V is 0.12."]}, "run_times": {"this_property": ["r²SCAN+U relaxation in a fixed cell, 5 runs (52 atoms, 81 k-points, spin-polarised): from 1.8 min (2 steps) to 4.3 min (5 steps) on 16 vCPUs (AMD EPYC), summing to 14 min.", "r²SCAN+U single point with band energies, 3 runs (52 atoms, 81 k-points, spin-polarised): from 69 s (bands at 13 k-points) to 79 s (bands at 12 k-points) on 16 vCPUs (AMD EPYC), summing to 3.7 min.", "Together these used 4.7 vCPU-hours."]}}